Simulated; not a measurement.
{"formula": "MgZnO2", "space_group": "P3m1", "property": "point defect", "of": {"defect": "interstitial Mg"}, "method": {"name": "DD-RSH-CAM supercell at one k-point, with the atoms held where r²SCAN left them after a search in PBEsol, and corrected for its size", "program": "VASP 6.6.1, with our DFT code for the band gap and the permittivities, and pydefect 0.10.1 for the correction", "known_error": "This sort of defect wasn't checked systematically, but donors' levels deeper than 0.1 eV were 0.4 eV from measured ones on average, and anion vacancies' 0.2 eV."}, "notes": ["Charges from +2 to 0 were calculated, in a supercell of 72 atoms whose images lie 9.8 Å apart. There, at one mean-value k-point, away from Γ, VASP relaxed six defect structures with PBEsol, and then, with r²SCAN, the best at each charge that the defect held. A relaxation stops, often at its first step in the second functional, once it is predicted to gain under 4 meV more in the first or 8 meV in the second, and that gain is counted. One that runs out of steps may have up to 50 meV left. The size correction (after Kumagai and Oba) uses a static permittivity of 7.0 to 7.5 by axis.", "Only its likeliest places were calculated, so a lower one may have been missed.", "The remaining notes are on the crystal's structure and ground state.", "The gap of an oxide of Zn, Cd, In or tetravalent Sn in r²SCAN is often half the real one."], "caution": "Some of these results are doubtful; see the notes after them.", "values": {"stable_charges": null, "transition_levels": null}, "structure": {"cell": {"a": 3.261, "c": 5.128}, "sites": [["Mg", "1a", 0, 0, 0], ["Zn", "1b", "1/3", "2/3", 0.4939], ["O", "1a", 0, 0, 0.6131], ["O", "1b", "1/3", "2/3", 0.1078]], "relaxed_in": "r²SCAN", "starting_structure": "a calculated one from the Materials Project"}, "ground_state": {"method": "r²SCAN", "program": "our DFT code", "energy_above_hull_meV_per_atom": 53, "magnetic_order": "none"}, "notes_on_the_results": {"notes": ["VASP then ran DD-RSH-CAM on two of the defect's structures and on the perfect cell, with the atoms held. Those are the states that were stable in r²SCAN or might become so, and the hybrid hasn't tested any other charge. The valence-band top is the perfect cell's highest level, moved by r²SCAN's step from its k-point to the true top, and the gap of 5.4 eV is DD-RSH-CAM's by our DFT code. DD-RSH-CAM's share of exact exchange falls from 100% at short range to 29% at long range, which is the inverse of the crystal's electronic permittivity, and is half way between at 0.3 Å.", "Its levels in DD-RSH-CAM aren't settled, since at a charge of +1 a carrier has a wide orbital, which in so small a cell gains up to 0.5 eV too much by exchange with itself.", "Counting from the valence-band top, the study from r²SCAN's energies, in HSE06's gap of 3.5 eV, has (+2/+1) not settled; (+1/0) not settled. Not all of that study's levels are settled.", "These further numbers aren't settled. By DD-RSH-CAM's own states, at +2 and +1, (+2/+1) lies 0.69 eV below the conduction-band bottom. The energy of so spread an electron depends on the cell. At its one k-point, the perfect crystal's lowest empty level lies 0.79 eV above the conduction-band bottom, and the electron gains up to 0.54 eV by exchange with itself.", "Another form of this crystal is 3 meV per atom lower, so this one may be unstable to a distortion that this supercell can't hold."]}, "run_times": {"this_property": ["Our DFT code, r²SCAN DFPT permittivity and Born charges with their ground state (4 atoms, 384 k-points, further k-points of its own for the field's response): 14 s on 4 vCPUs (AMD EPYC).", "Our DFT code, RPA@r²SCAN dielectric matrix at one q-point with its ground state (4 atoms, 9 k-points, 424 empty bands, 150 eV screening cutoff): 4 s on 4 vCPUs (AMD EPYC).", "Our DFT code, DD-RSH-CAM single point (4 atoms, 240 k-points): 16 s on 16 vCPUs (AMD EPYC).", "Our DFT code, r²SCAN single point (4 atoms, 240 k-points): 5 s on 4 vCPUs (AMD EPYC).", "Our DFT code, HSE06 single point (4 atoms, 240 k-points): 8 s on 16 vCPUs (AMD EPYC).", "Our DFT code, r²SCAN single point with band energies (4 atoms, 450 k-points, bands at 4 k-points): 6 s on 4 vCPUs (AMD EPYC).", "Our DFT code, r²SCAN DFPT Γ-point phonons, permittivity and Born charges with their ground state (4 atoms, 384 k-points, further k-points of its own for the field's response): 30 s on 4 vCPUs (Intel Xeon Platinum 8488C).", "pydefect, finite-size charge corrections, 7 runs: 2 to 3 s each on 4 vCPUs, summing to 15 s.", "Its runs, timed or not, include those on the perfect crystal, and the semilocal search for the defect's structures."]}}